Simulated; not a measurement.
{"formula": "CsCuHfTeSe2", "space_group": "P2_1/m", "property": "relaxed structure and formation energy", "method": {"name": "r²SCAN+rVV10", "program": "dft"}, "notes": ["A learned potential took the relaxation's first steps, and DFT finished it. No distortion of lower symmetry was looked for, except any that an order of spins or orbitals brings, so the crystal may be unstable against one.", "The values with spin–orbit coupling rest on a further run, with no atom moved. All the others leave it out.", "The hull is built from a list of measured and predicted phases of these elements, in the same method. Most of those were relaxed by a learned potential and then loosely by DFT, which in a few left the potential's cell as it was.", "In our tests the cohesive energies of 22 transition metals missed by 0.4 eV per atom on average, and a compound carries its elements' errors in proportion.", "A label such as Se1 counts that element's sites, in the structure's order.", "Our list of phases has no other structure of this formula, so none was compared.", "r²SCAN+rVV10 puts Cu's and Ag's filled d levels too high, so such a compound's gap is typically 0.6 to 1.1 eV too narrow, and can close."], "caution": "Some of these results are doubtful; see the notes after them.", "structure": {"cell": {"a": 9.273, "b": 3.995, "c": 10.086, "beta": 115.24}, "sites": [["Cs", "2e", 0.226, 0.25, 0.2062], ["Cu", "2e", 0.4183, 0.25, 0.8963], ["Hf", "2e", 0.812, 0.25, 0.3403], ["Te", "2e", 0.397, 0.25, 0.6312], ["Se", "2e", 0.7124, 0.25, 0.0581], ["Se", "2e", 0.9835, 0.25, 0.641]], "relaxed_in": "r²SCAN+rVV10", "before_relaxation": {"source": "a calculated one from the Open Quantum Materials Database", "space_group": "P2_1/m", "cell": {"a": 9.33, "b": 4.033, "c": 10.337, "beta": 115.92}, "sites": [["Cs", "2e", 0.2271, 0.25, 0.2097], ["Cu", "2e", 0.4159, 0.25, 0.8987], ["Hf", "2e", 0.8138, 0.25, 0.3363], ["Te", "2e", 0.3955, 0.25, 0.6379], ["Se", "2e", 0.7171, 0.25, 0.0581], ["Se", "2e", 0.979, 0.25, 0.6355]]}}, "values": {"formation_energy_eV_per_atom": -1.181, "energy_above_hull_meV_per_atom": 7, "cohesive_energy_eV_per_atom": 4.43, "band_gap_eV": 0.58, "gap_is_direct": false, "least_direct_gap_eV": 0.66, "density_g_per_cm3": 6.49, "volume_Å3_per_atom": 28.16, "magnetic_order": "none", "formation_energy_with_spin_orbit_eV_per_atom": -1.177, "band_gap_with_spin_orbit_eV": 0.54, "least_direct_gap_with_spin_orbit_eV": 0.63, "dimensions_of_bonding": 3, "is_polar": false, "nearest_neighbours_Å": {"Cu–Se": 2.48, "Hf–Se": 2.59, "Cu–Te": 2.6, "Cs–Se": 3.56}, "neighbours": {"Cs": "5 Se (2 at 3.56, 2 at 3.57 and 1 at 4.34 Å), 3 Te (2 at 3.74 and 1 at 3.88 Å), 2 Cs at 3.99 Å and 3 Cu (1 at 4.21 and 2 at 4.34 Å) [1 more Se at 5.16 Å]", "Cu": "3 Se (2 at 2.48 and 1 at 2.51 Å), 1 Te at 2.60 Å, 2 Cu at 2.82 Å and 2 Hf at 3.15 Å [CuSe₃Te tetrahedron, angles 105 to 111°]", "Hf": "4 Se (1 at 2.59, 2 at 2.70 and 1 at 2.76 Å), 2 Te at 2.88 Å and 2 Cu at 3.15 Å [HfSe₄Te₂ octahedron, angles 82 to 100°]", "Te": "1 Cu at 2.60 Å, 2 Hf at 2.88 Å and 3 Cs (2 at 3.74 and 1 at 3.88 Å)", "Se1": "3 Cu (2 at 2.48 and 1 at 2.51 Å), 1 Hf at 2.59 Å and 3 Cs (2 at 3.57 and 1 at 4.34 Å)", "Se2": "3 Hf (2 at 2.70 and 1 at 2.76 Å) and 2 Cs at 3.56 Å"}, "shortest_distances_of_other_pairs_Å": {"Hf–Hf": 3.99}, "lowest_mixture_of_other_formulas": [{"formula": "CsCuHfSe3", "space_group": "Cmcm", "share_of_atoms": 0.667, "formation_energy_eV_per_atom": -1.319, "structure_is_from": "OQMD"}, {"formula": "CsCuHfTe3", "space_group": "P2_1/m", "share_of_atoms": 0.333, "formation_energy_eV_per_atom": -0.926, "structure_is_from": "Alexandria"}], "energy_above_that_mixture_meV_per_atom": 7}, "notes_on_the_results": {"notes": ["With a gap as narrow as this crystal's, r²SCAN+rVV10 can put the wrong valley lowest, as it does in Ge.", "Through its 1 Te and 3 Se, Cu shares edges with 2 Cu and 2 Hf, and corners with 2 Cu (Cu–Se–Cu 107°) and 1 Hf. Through its 2 Te and 4 Se, Hf shares edges with 2 Cu and 4 Hf, and a corner with 1 Cu. That count leaves out Cs.", "The formation energy is relative to bcc Cs, fcc Cu, hcp Hf, trigonal Te and trigonal Se.", "No moments survive from a start with parallel spins.", "The band gap is indirect, from Γ to the zone-boundary point k = (0, 0, 0.5). The least direct gap lies at Γ. Here k is in the reciprocal axes of the conventional cell."], "on_the_method": {"known_error": "On compounds with a large volume per atom in our tests, it missed measured formation enthalpies by 0.06 eV per atom and volumes by 1.7% on average. Its competing phases and elements may have used any of our builds. Put on one zero, their energies agreed within 0.13 meV per atom in nine of ten, but about one magnetic run in fifty ended in another state."}}, "run_times": {"relaxation_and_ground_state": ["The learned potential PET-MAD, first guess at the structure, which DFT may not use (12 atoms): 11 s on 4 vCPUs (AMD EPYC).", "r²SCAN+rVV10 single point, 2 runs (12 atoms): 27 s (40 k-points) and 32 s (32 k-points, spin-polarised) on 4 vCPUs (Intel Xeon).", "r²SCAN+rVV10 single point, 2 runs (12 atoms): 5 s (120 k-points) and 16 s (128 k-points) on 16 vCPUs.", "r²SCAN+rVV10 relaxation (12 atoms, 63 k-points, 6 steps): 23 s on 16 vCPUs (Intel Xeon).", "r²SCAN+rVV10 single point with band energies, 2 runs (12 atoms, 72 k-points): 13 s (bands at 10 k-points) and 27 s (bands at 127 k-points) on 16 vCPUs (Intel Xeon).", "r²SCAN+rVV10+SOC single point with band energies (12 atoms, 40 k-points, bands at 14 k-points): 37 s on 16 vCPUs (Intel Xeon).", "Together these used 37 vCPU-minutes."]}}